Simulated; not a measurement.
{"property": "formation energy and charge levels of a defect in a 2D semiconductor or insulator", "host": "monolayer GaSe (GaSe type)", "formula": "GaSe", "defect": "an adatom of Ga", "symbol": "Ga_ad", "series": ["Adatoms on monolayer GaSe, with what is put in changing", "Monolayers with Ga as an adatom, with the host changing"], "method": "Plane-wave PAW DFT in our DFT code, on a free-standing monolayer that repeats only in its plane, with no symmetry and no vibrations. r²SCAN+rVV10 made 86 rough relaxations in a cell of 48 sites at one k-point, from different sites, remade bonds, random moves and net spins, and from the lowest neutral shapes among 120 relaxations in the learned potential PET-MAD and in another. r²SCAN+rVV10 relaxed the lowest few at each charge in the main cell of 144 sites at Γ, and HSE06, which has no dispersion here, relaxed the lowest few of those, and each charge's shape at the next. r²SCAN+rVV10 also tried HSE06's lowest. rev-vdW-DF2 relaxed only r²SCAN+rVV10's lowest, or failing that HSE06's. Each of these three functionals has its own lattice, which is held. Forces were brought under 0.025 eV/Å. The charges from −2 to +2 were tried. The screened hybrid is a single point on HSE06's structure. It is r²SCAN with a share of exact exchange that follows the sheet's calculated screening, from 13% at short range to 100% at long range. Spin–orbit coupling is only in the values that name it, which are single points with any moment along the normal. Each listed charge's lowest state in the main cell was tested by our DFT code's search for lower electronic states. A charged cell is corrected to a lone defect by our own form of the dielectric-slab correction (after Komsa and others, Phys. Rev. X 4, 031044), with r²SCAN+rVV10's static polarisabilities and the far atoms' potentials.", "lab_check_and_known_error": "This kind missed its lab check for levels, sites and ionisation energies, and passed it for the type of doping. The levels were measured by tunnelling in Mo and W dichalcogenides on substrates, while these sheets are free, and are themselves uncertain by 0.1 to 0.35 eV. With spin–orbit shifts added, HSE06's one-electron levels missed 21 measured depths by 0.30 eV on average (14% of the gap, against a mark of 10%), mostly by being shallower, and ordered 87% of clearly different pairs rightly. Its charge transition levels missed 12 by 0.29 eV (15%), the screened hybrid's by 0.27 (14%), and both ordered only 55% rightly. HSE06 had the measured type of doping in 24 of 26 cases, and the site, shape or spin in 10 of 14, some of them measured on thicker crystals, and two hosts' ionisation energies missed by 3% on average. Before doubtful measurements were set aside those were 25 of 29, 10 of 15 and, for three hosts, 6%. No formation energy was checked against a measurement. In r²SCAN+rVV10, and mostly in Mo and W dichalcogenides, a cell about twice as large moved formation energies and levels by 0.02 eV on average (under 1% of the mean energy or gap), though a shallow carrier's can move by 0.2. In that functional VASP repeated 49 formation energies to 0.02 eV on average (0.7% of their mean size), and 99 levels to under 0.01 eV (0.3% of the gap). In 59 cases from across this kind, a search with three times the starts found an HSE06 state that was over 0.1 eV lower (4% of a typical gap) at 10 of 195 charges, by up to 0.85 eV, though at none in a Mo or W dichalcogenide.", "definitions": "A defect counts as named while its guests stay near their sites and no other atom leaves its own by most of a bond. Other defects of the same atoms, such as swaps, weren't searched in full. Charge transition levels are thermodynamic, between the lowest shapes and spins found at each charge, and include the weakly screened energy of charging a sheet in vacuum. Of the band gaps, only the screened hybrid's and G₀W₀'s have that energy too, so a level just beyond another method's edge (a negative depth) can be inside a free sheet's gap. The screened hybrid's depths can be a few tenths of an eV too large, as its gap is mostly wider than G₀W₀'s and lacks spin–orbit coupling. A substrate or a dielectric would narrow the gap, and make donors and acceptors shallower. A carrier spreads over the cell if its mean weight on the outer half of the atoms is over 60% of that on all. A charge that is only such a carrier isn't counted, and a method that doesn't hold a charge has no value for its levels. A defect that is positive at mid-gap acts as a donor, and one that is negative as an acceptor, while a neutral one may still be a deep trap. There two charges are given where a level lies within 0.1 eV, and a neutral defect's spread carrier counts as given up. The screening length is 2π times the in-plane polarisability. One-electron levels are Kohn–Sham eigenvalues above that method's valence band, aligned by the far atoms with no charge correction. They're among the ten bands on either side of the last filled one, less those that spread over the cell. Without spin or spin–orbit coupling each holds two electrons. HSE06's solid reservoirs have r²SCAN+rVV10's cells, which are scaled to its own minimum unless they hold layers, chains or molecules. In a limit that is rich in one of the host's elements, the monolayer sets the other's, and no further compound is considered. A method in which the monolayer is unstable against its elements has no such limits. Heights count from the bent sheet, and nearest atoms are in Å from the defect's middle, with z along the normal. Moments are Hirshfeld's. A small v is a vacancy.", "notes": ["At the charge +2, r²SCAN+rVV10 didn't hold a further hole at the defect.", "In r²SCAN+rVV10 the level to the charge -2 lies well inside the conduction band, and isn't listed."], "host_values": {"lattice_constants_Å": {"HSE06": [3.776], "r²SCAN+rVV10": [3.751], "rev-vdW-DF2": [3.793]}, "bonds_in_HSE06_Å": {"Ga–Ga": [2.46], "Ga–Se": [2.47]}, "band_gap_eV": {"HSE06": 2.85, "screened hybrid": 3.74, "r²SCAN+rVV10": 2.59, "rev-vdW-DF2": 1.86, "r²SCAN+rVV10 with spin–orbit coupling": 2.57, "G₀W₀ from r²SCAN, on HSE06's structure": 3.68}, "valence_band_from_the_vacuum_eV": {"HSE06": -6.31, "screened hybrid": -6.79, "r²SCAN+rVV10": -6.08, "rev-vdW-DF2": -6.02, "r²SCAN+rVV10 with spin–orbit coupling": -6.06}, "static_screening_length_in_r²SCAN+rVV10_Å": 37.5, "carriers_trapped_by_the_perfect_sheet": {"about": "In the same cells and methods, the sheet with no defect was searched for a pair of holes or of electrons that traps itself, from joined atoms and broken bonds, and in HSE06 for a single carrier, from a few distortions. A positive depth means that they are lower trapped than in the band, and a negative one that the state is metastable. No barrier to trapping was calculated, and none of this was checked against a measurement.", "states": [{"carriers": "two electrons", "structure_in_HSE06": "One Ga lies 0.44 Å inwards and 0.91 Å sideways from a site of Ga, with 2 Ga at 2.42 and 2.65 Å and 2 Se at 2.49 Å. From it, that site's other neighbours are 1 Se at 3.48 Å. One Ga lies 0.45 Å inwards and 0.92 Å sideways from a site of Ga, with 2 Ga at 2.42 and 2.65 Å and 2 Se at 2.48 and 2.50 Å. From it, that site's other neighbours are 1 Se at 3.50 Å. Those two sites are 4.51 Å apart.", "transition": "(0/-2)", "below_the_conduction_band_eV": {"HSE06": -0.55, "screened hybrid": -0.11, "r²SCAN+rVV10": -0.57}}, {"carriers": "a hole", "structure_in_HSE06": "No bond is made or broken. The largest moment is 0.08 μB, on Se.", "transition": "(+1/0)", "above_the_valence_band_eV": {"HSE06": -0.27, "screened hybrid": 0.17}}, {"carriers": "two holes", "structure_in_HSE06": "Of the host's atoms, these have drawn apart: Ga–Ga from 2.46 to 4.26 Å.", "transition": "(+2/0)", "above_the_valence_band_eV": {"HSE06": -0.57, "screened hybrid": -0.21, "r²SCAN+rVV10": -0.91}}]}, "formation_energy_eV_per_formula_unit": {"HSE06": -1.42, "r²SCAN+rVV10": -1.26, "rev-vdW-DF2": -1.06}}, "formation_energy_when_neutral_eV": {"caution": "Some of these results are doubtful; see the notes after them.", "from solid Ga (Cmce)": {"HSE06": 2.06, "r²SCAN+rVV10": 2.22, "rev-vdW-DF2": 1.57}, "Ga-rich": {"HSE06": 2.06, "r²SCAN+rVV10": 2.22, "rev-vdW-DF2": 1.57}, "Se-rich": {"HSE06": 3.48, "r²SCAN+rVV10": 3.48, "rev-vdW-DF2": 2.62}, "notes_on_the_results": {"caution": ["In rev-vdW-DF2 a carrier spreads over the cell, unlike in HSE06."]}}, "energy_released_as_the_free_neutral_atom_joins_the_sheet_eV": {"HSE06": 0.58, "r²SCAN+rVV10": 0.82, "rev-vdW-DF2": 1.1}, "charge_with_the_Fermi_level_at_mid_gap": {"HSE06": "+1", "screened hybrid": "+1", "r²SCAN+rVV10": "+1", "rev-vdW-DF2": "+1"}, "charges_stable_within_the_gap": {"HSE06": [1, 0, -1], "screened hybrid": [1, 0, -1]}, "charge_transition_levels": [{"transition": "(+1/0)", "caution": "Some of these results are doubtful; see the notes after them.", "from_the_vacuum_eV": {"HSE06": -4.1, "screened hybrid": -4.16, "r²SCAN+rVV10": -4.19, "rev-vdW-DF2": -4.5, "r²SCAN+rVV10 with spin–orbit coupling": -4.19}, "above_the_valence_band_eV": {"HSE06": 2.21, "screened hybrid": 2.63, "r²SCAN+rVV10": 1.89, "rev-vdW-DF2": 1.52, "r²SCAN+rVV10 with spin–orbit coupling": 1.87}, "below_the_conduction_band_eV": {"HSE06": 0.64, "screened hybrid": 1.1, "r²SCAN+rVV10": 0.7, "rev-vdW-DF2": 0.34, "r²SCAN+rVV10 with spin–orbit coupling": 0.7}, "notes_on_the_results": {"caution": ["In rev-vdW-DF2 a carrier spreads over the cell, unlike in HSE06."]}}, {"transition": "(0/-1)", "caution": "Some of these results are doubtful; see the notes after them.", "from_the_vacuum_eV": {"HSE06": -4.04, "screened hybrid": -4.12, "r²SCAN+rVV10": -4.03, "rev-vdW-DF2": -4.07, "r²SCAN+rVV10 with spin–orbit coupling": -4.03}, "above_the_valence_band_eV": {"HSE06": 2.27, "screened hybrid": 2.68, "r²SCAN+rVV10": 2.05, "rev-vdW-DF2": 1.95, "r²SCAN+rVV10 with spin–orbit coupling": 2.02}, "below_the_conduction_band_eV": {"HSE06": 0.58, "screened hybrid": 1.06, "r²SCAN+rVV10": 0.54, "rev-vdW-DF2": -0.08, "r²SCAN+rVV10 with spin–orbit coupling": 0.55}, "notes_on_the_results": {"caution": ["In rev-vdW-DF2 a carrier spreads over the cell, unlike in HSE06."]}}], "agreement_of_the_methods": "HSE06, r²SCAN+rVV10 and rev-vdW-DF2 agree on the sign of the formation energy from the elements, and span 0.65 eV, or 29% of the largest. HSE06, screened hybrid, r²SCAN+rVV10 and rev-vdW-DF2 agree on its charge at mid-gap. From the vacuum, the 4 functionals' (+1/0) levels span 0.40 eV, or 14% of HSE06's gap. From the vacuum, the 4 functionals' (0/-1) levels span 0.09 eV, or 3% of HSE06's gap.", "states": [{"charge": 1, "method": "HSE06", "net_spin_μB": 0, "structure": "One Ga lies 2.04 Å beyond the sheet's outer plane of atoms, in line with a site of Ga along the normal, with 3 Se at 2.99 Å.", "Bader_charges_e": ["Ga +0.68"], "one_electron_levels_in_the_gap_eV": {"HSE06": ["2.75 (×2): empty, 65% on Ga, 35% on Se"], "r²SCAN+rVV10 with spin–orbit coupling": ["2.34 (×4): empty", "2.44 (×2): empty"]}, "charge_correction_eV": 0.82, "nearest_atoms": ["Ga 0.00 0.00 4.36", "Se 0.00 2.14 2.28", "Se 1.86 -1.08 2.28", "Se -1.86 -1.08 2.28", "Ga 0.00 0.00 1.04"], "next_states_found": [{"higher_by_eV": {"HSE06": 0.04}, "net_spin_μB": 0, "structure": "One Ga lies 2.01 Å beyond the sheet's outer plane of atoms, in a hollow, with 3 Se at 2.97 Å."}]}, {"charge": 0, "method": "HSE06", "net_spin_μB": 1, "structure": "One Ga lies 2.06 Å beyond the sheet's outer plane of atoms, in a hollow, with 3 Se at 2.92 and 2.96 (×2) Å.", "largest_moments_μB": ["Ga 0.22", "Ga 0.19", "Ga 0.10", "Se 0.08", "Se 0.05", "Se 0.05"], "Bader_charges_e": ["Ga +0.52"], "one_electron_levels_in_the_gap_eV": {"HSE06": ["2.16: up, filled, 67% on Ga, 34% on Se", "0.01: down, filled, 62% on Se, 38% on Ga", "2.77: down, empty, 59% on Ga, 41% on Se"], "r²SCAN+rVV10 with spin–orbit coupling": ["0.00: filled", "2.02: filled", "2.43: empty", "2.51 (×3): empty", "2.53: empty"]}, "nearest_atoms": ["Ga 0.00 0.00 4.45", "Se 1.97 1.14 2.61", "Se -1.67 1.22 2.34", "Se 0.22 -2.06 2.34", "Ga -1.70 -0.98 1.20"]}, {"charge": -1, "method": "HSE06", "net_spin_μB": 0, "structure": "One Ga lies 1.09 Å sideways from a site of Ga, with 2 Se at 2.46 and 2.53 Å and 2 Ga at 2.48 and 2.53 Å. From it, that site's other neighbours are 1 Se at 3.33 Å. One Ga lies 2.01 Å beyond the sheet's outer plane of atoms, bridging two atoms, with 2 Se at 2.71 and 2.76 Å. Of the host's atoms, these have drawn apart: Ga–Se from 2.47 to 3.48 Å. The sheet bends by 0.2 Å across the cell.", "Bader_charges_e": ["Ga +0.57", "Ga +0.53"], "one_electron_levels_in_the_gap_eV": {"HSE06": ["0.01: filled, 66% on Se, 34% on Ga", "0.10: filled, 64% on Se, 36% on Ga", "0.31: filled, 59% on Se, 41% on Ga", "1.08: filled, 63% on Ga, 37% on Se"], "r²SCAN+rVV10 with spin–orbit coupling": ["0.02 (×2): filled", "0.10 (×2): filled", "0.34 (×2): filled", "1.02 (×2): filled"]}, "charge_correction_eV": 0.71, "nearest_atoms": ["Ga -0.92 1.19 1.31", "Ga 0.92 -1.19 4.49", "Ga 0.02 1.04 -0.98", "Se 2.04 0.01 2.27", "Se -1.30 -0.38 3.17", "Se -0.01 3.28 2.42", "Ga -3.43 1.37 1.05", "Se 0.27 -3.39 2.39", "Ga -1.64 -2.10 1.48", "Ga -1.81 4.47 1.26", "Ga 2.14 -2.18 1.27", "Ga 1.95 4.27 1.30", "Se -3.73 3.44 2.38"], "next_states_found": [{"higher_by_eV": {"HSE06": 0.36}, "net_spin_μB": 0, "structure": "One Ga lies 2.05 Å beyond the sheet's outer plane of atoms, in a hollow, with 3 Se at 2.72 and 2.93 (×2) Å. Of the host's atoms, these have drawn apart: Ga–Se from 2.47 to 3.13 Å. The sheet bends by 0.2 Å across the cell."}]}], "run_times": ["r²SCAN+rVV10 single point in our DFT code (48 atoms): 17 s on 4 vCPUs (AMD EPYC).", "r²SCAN+rVV10 rough relaxations of the search, up to eight in turn, in our DFT code, 16 runs (49 atoms): 83 to 11,936 s each on 4 vCPUs (AMD EPYC, Intel Xeon).", "relaxations with a learned potential, and not DFT (49 atoms): 10 s on one shared H100.", "relaxations with the learned potential PET-MAD, and not DFT (49 atoms): 92 s on 16 vCPUs (AMD EPYC).", "r²SCAN+rVV10 single point in our DFT code, 5 runs (144 to 145 atoms): 64 to 165 s each on 16 vCPUs (AMD EPYC).", "r²SCAN+rVV10 relaxation in our DFT code, 10 runs (145 atoms): 117 to 1,486 s each on 16 vCPUs (AMD EPYC, Intel Xeon).", "HSE06 single point in our DFT code (144 atoms): 14 s on one H200.", "HSE06 relaxation in our DFT code, 9 runs (145 atoms): 14 to 67 s each on one H200.", "HSE06 search for a lower electronic state in our DFT code, 3 runs (145 atoms): 48 to 52 s each on one H200.", "HSE06 search for a lower electronic state in our DFT code, in which at least one calculation stopped for want of memory (145 atoms): 4,096 s on 16 vCPUs (Intel Xeon).", "HSE06 search for a lower electronic state in our DFT code (145 atoms): 943 s on 60 vCPUs (Intel Xeon).", "r²SCAN+rVV10 search for a lower electronic state in our DFT code, 5 runs (145 atoms): 287 to 783 s each on 16 vCPUs (AMD EPYC, Intel Xeon, Intel Xeon 6975P-C).", "screened hybrid single point in our DFT code (144 atoms): 48 s on one H200.", "screened hybrid single point with a search for a lower electronic state in our DFT code, 3 runs (145 atoms): 62 to 140 s each on one H200.", "rev-vdW-DF2 single point in our DFT code (144 atoms): 47 s on 16 vCPUs (AMD EPYC).", "rev-vdW-DF2 relaxation with a search for a lower electronic state in our DFT code, 3 runs (145 atoms): 151 to 428 s each on 16 vCPUs (AMD EPYC).", "r²SCAN+rVV10 spin–orbit single point in our DFT code (144 atoms): 16 s on one H200.", "r²SCAN+rVV10 spin–orbit single point with a search for a lower electronic state in our DFT code, 3 runs (145 atoms): 16 to 49 s each on one H200."]}